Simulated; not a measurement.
{"formula": "YAlSe3", "space_group": "Ama2", "property": "one free layer's structure and bands, and the energy to peel it off the crystal", "method": {"name": "r²SCAN+rVV10, with HSE06 for the gap that is marked so", "program": "dft", "known_error": "In our tests its exfoliation energies lay within the wide scatter of measurements for three crystals and 35% under the one measurement for a fourth, the gaps of 11 monolayers were on average a fifth narrower than tunnelling spectra give on a substrate (which itself narrows them), and the ionisation energies of three dichalcogenides were within 0.15 eV of the usual values on a substrate, so that with the narrow gaps their affinities came out 0.4 to 0.6 eV too large, while wide-gap BN's ionisation energy was 1.5 eV too small. Those tests were all without HSE06."}, "notes": ["The layer's values leave out spin–orbit coupling.", "The shortest contact between the crystal's layers is Se–Se.", "The layer was relaxed with about 14 Å of vacuum between its images, keeping its symmetry, and wasn't tested for distortions or unstable vibrations. Its cell is converged to about 0.3% by its stress, with any steps made between relaxations in fixed cells.", "The space group and the ground state are the bulk crystal's, as are the sizes of the errors in the later notes, though their warnings about the method hold for the layer too.", "The remaining notes are on the crystal's structure and ground state.", "The gap in r²SCAN+rVV10 is typically 20 to 30% too narrow, by our tests."], "caution": "Some of these results are doubtful; see the notes after them.", "structure": {"free_layer": {"layer_group_in_its_standard_setting": "pm2_1n", "cell": {"a": 3.99, "b": 6.612, "gamma": 90.0}, "columns": ["element", "x", "y", "height_Å"], "atoms": [["Y", 0.5, 0.5359, -1.761], ["Y", 0.0, 0.0359, 1.761], ["Al", 0.0, 0.965, -2.87], ["Al", 0.5, 0.465, 2.87], ["Se", 0.5, 0.8248, -3.922], ["Se", 0.0, 0.3183, -3.05], ["Se", 0.0, 0.8048, -0.681], ["Se", 0.5, 0.3048, 0.681], ["Se", 0.5, 0.8183, 3.05], ["Se", 0.0, 0.3248, 3.922]], "relaxed_in": "r²SCAN+rVV10"}, "bulk_crystal": {"cell": {"a": 4.005, "b": 21.856, "c": 6.589}, "sites": [["Y", "4b", 0.25, 0.1692, 0], ["Al", "4b", 0.25, 0.3805, 0.0677], ["Se", "4b", 0.25, 0.0718, 0.7078], ["Se", "4b", 0.25, 0.2807, 0.2311], ["Se", "4b", 0.25, 0.3914, 0.7138]], "relaxed_in": "r²SCAN+rVV10", "starting_structure": "a calculated one from the Alexandria database"}}, "values": {"exfoliation_energy_meV_per_Å2": 10.2, "exfoliation_energy_meV_per_atom": 27, "exfoliation_energy_from_a_better_stacking_meV_per_Å2": 14.4, "layer_band_gap_eV": 2.33, "layer_gap_is_direct": true, "layer_valence_top_at": "Γ", "layer_conduction_bottom_at": "Γ", "layer_band_gap_hse06_eV": 2.77, "layer_ionisation_energy_eV": 6.67, "layer_electron_affinity_eV": 4.35, "layer_magnetic_order": "none", "layer_thickness_between_outermost_nuclei_Å": 7.84, "layer_strain_when_freed_percent": {"least": -0.4, "greatest": 0.3}, "layer_spacing_in_the_crystal_Å": 10.93, "shortest_contact_between_layers_Å": 3.72}, "ground_state": {"method": "r²SCAN+rVV10", "program": "dft", "energy_above_hull_meV_per_atom": 35, "magnetic_order": "none"}, "notes_on_the_results": {"notes": ["By an estimate from runs of rigid layers, the crystal would gain 4.2 meV/Å² by sliding its layers to another stacking.", "Where the edges lie is less sure than the gap, since other valleys may come close.", "In HSE06, by the DFT code, at the same positions and without spin–orbit coupling, the layer's gap is 2.77 eV, direct or nearly so. The crystal's gap in HSE06 is 2.72 eV.", "The remaining notes are on the crystal's structure and ground state.", "Another structure of this formula, one from Alexandria in space group Pm, lies 10 meV per atom below the crystal."]}, "run_times": {"this_property": ["r²SCAN+rVV10 single point, 26 runs (10 atoms): from 16 s to 28 s (both of those: 72 k-points) on 4 vCPUs (AMD EPYC), summing to 9.1 min.", "r²SCAN+rVV10 single point, 3 runs (10 atoms, 72 k-points): 7 to 11 s each on 16 vCPUs (AMD EPYC), summing to 26 s.", "r²SCAN+rVV10 relaxation in a fixed cell, 4 runs (10 atoms, 24 k-points, cell with vacuum): from 11 s to 12 s (both of those: 5 steps) on 16 vCPUs (AMD EPYC), summing to 45 s.", "r²SCAN+rVV10 single point with band energies (10 atoms, 24 k-points, bands at 43 k-points, cell with vacuum): 14 s on 16 vCPUs (AMD EPYC).", "r²SCAN+rVV10 single point with band energies (10 atoms, 24 k-points, bands at 8 k-points, cell with vacuum): 28 s on 4 vCPUs (AMD EPYC).", "HSE06 single point with band energies (10 atoms, 18 k-points, bands at 2 k-points): 18 s on 32 vCPUs (AMD EPYC).", "HSE06 single point with band energies (10 atoms, 36 k-points, bands at 1 k-point): 19 s on 16 vCPUs (AMD EPYC).", "Together these used 76 vCPU-minutes."]}}